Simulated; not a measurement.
{"formula": "Ag2TeS3", "space_group": "Cc", "property": "Bader charges", "method": {"name": "r²SCAN, with Bader's analysis of the density", "program": "our DFT code", "known_error": "In our tests on over 100 crystals, our DFT code's and VASP's mean charges of an element differed by 0.01 e in the median, and by about 0.3 e at most, in perchlorates, where our DFT code's match a calculation with all the electrons."}, "notes": ["A Bader charge is not an oxidation state: in a salt it's usually smaller, and in an alloy it also counts how the atoms share the space.", "Our own script averages the atoms' charges, and gives any maximum of the density on a bond between two like atoms of a non-metal or metalloid to those atoms.", "The values leave out spin–orbit coupling.", "The remaining notes are on the crystal's structure and ground state.", "r²SCAN puts Cu's and Ag's filled d levels too high, so such a compound's gap is typically 0.6 to 1.1 eV too narrow, and can close."], "values": {"mean_charges_e": {"Ag": 0.45, "Te": 1.2, "S": -0.7}, "mean_basin_volumes_Å3": {"Ag": 21.5, "Te": 23.5, "S": 25.1}}, "structure": {"cell": {"a": 6.831, "b": 11.555, "c": 7.996, "beta": 115.89}, "sites": [["Ag", "4a", 0, 0.0501, 0], ["Ag", "4a", 0.0033, 0.2802, 0.4541], ["Te", "4a", 0.0154, 0.3956, 0.986], ["S", "4a", 0.2317, 0.2289, 0.101], ["S", "4a", 0.2604, 0.4598, 0.6804], ["S", "4a", 0.2814, 0.128, 0.6374]], "relaxed_in": "r²SCAN", "starting_structure": "a measured one from the Crystallography Open Database"}, "ground_state": {"method": "r²SCAN", "program": "our DFT code", "energy_above_hull_meV_per_atom": 0, "magnetic_order": "none"}, "run_times": {"this_property": ["Our DFT code, r²SCAN single point with Bader charges (12 atoms, 135 k-points): 24 s on 4 vCPUs (AMD EPYC)."]}}